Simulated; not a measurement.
{"material": "amorphous Al₀.₅Zr₀.₅O₁.₂₇N₀.₃₂ on monolayer MoTe₂", "family": "amorphous insulators on monolayer channels", "design": {"channel": "MoTe2", "host": "Al", "guest": "Zr", "share": 0.5, "nitrogen": 0.2}, "what": "one periodic stack of amorphous Al₀.₅Zr₀.₅O₁.₂₇N₀.₃₂ and monolayer MoTe₂, with two interfaces", "formula": "Al30Mo12Zr30H8N20O79Te24", "method": "A stack is periodic, with one perfect trigonal prismatic sheet of 12 formula units between the two faces of a film of the insulator. The film was melted and quenched alone by the learned potential PET-MAD, with every mass set to 25 u, and four hydrogens on each face, which extra anions balance (two H₂O in an oxide). Restraints kept it within 21 Å, the anions apart, and each hydrogen on an anion near its face. That potential, with D3's dispersion, laid the sheet on the film and set the stack's height. Then r²SCAN+rVV10 relaxed its atoms for up to about eight steps at Γ, and r²SCAN at one other k-point lined up the sheet and the film's middle by the potentials at their atoms. The insulator's edges are medians over 6 cells of the glass alone, which PET-MAD quenched and r²SCAN relaxed. They are from PBE0 with 1/ε∞ of exact exchange, in one snapshot of PET-MAD's zero-point and 300 K vibrations. The sheet is cut from the 2H crystal, as r²SCAN+rVV10 relaxes that. Its edges are the free sheet's in HSE06, each moved as spin–orbit coupling moves r²SCAN's. The code is our DFT code, but for the crystal, the spin–orbit shifts and the glass's ε∞, which are VASP's.", "check_against_measurements": {"summary": "This method failed its check, against 20 barriers for holes by photoemission on MoS₂ and WS₂ of one or more layers. A change of insulator was 1.31 eV off (root mean square), where 0.5 was allowed and predicting no change gives 1.28. The values were 1.0 eV off, and the worst, one each of TiO₂ and ZnO, 2.5 eV. Three changes of channel on silica were 0.95 eV off, against 0.57. Six conduction edges by internal photoemission were from 0.4 eV too low to 1.4 eV too high. These figures are from before hydrogen was tethered to the anions in the melt. The channel's gap, which the barrier for electrons subtracts, is unchecked, as are the density, the permittivity and the bonds.", "properties": {}}, "caveats": ["The barriers rest on the dipoles of the film's faces, which the potential and the assumed amount of hydrogen set, and the standard errors leave that out. The potential feels no long-range field, and nothing keeps a film unpolarised. So a stack's barriers are for the film's middle, between faces whose own can differ by 2 eV. An insulator that is grown on a sheet may meet it quite differently, and its screening of the sheet's gap isn't included.", "A stack has a gap if r²SCAN gives it over 0.3 eV at its one k-point. The others are averaged in, and the mean is unsound if they are the majority.", "By our own rule, a cell is partly crystallised if its cations' strongest Bragg peak is over half a perfect crystal's. Glassy ones have 0.15 to 0.4 of it, and some lie between.", "The hybrid's gaps of these glasses can miss those of real films by about 2 eV either way. Silica's is 9.9 eV against a measured 8.9 (Afanas'ev and Stesmans, 2000).", "The quick quench leaves defects in some films, such as molecules of water, or silicon with under four anions."], "this_stack": {"electron_barrier_ev": 1.304, "hole_barrier_ev": 2.246, "r2scan_gap_at_one_k_point_ev": 1.529}, "mean_of_all_stacks": {"electron_barrier_ev": 1.248, "hole_barrier_ev": 2.3, "percent_with_a_gap": 93.75}, "partly_crystallised": false, "strongest_bragg_peak_of_the_cations": 0.159, "closest_pair_across_without_hydrogen": {"atoms": "Te–O", "angstrom": 3.31}, "hydrogens_on_no_anion": 0, "oxygens_with_two_or_more_hydrogens": 0, "quench_ps": 14.4, "structure_from_learned_potential": {"lattice_angstrom": [[12.271, 0.0, 0.0], [-6.135, 10.627, 0.0], [0.0, 0.0, 27.029]], "sites_fractional": [["Mo", 0.1665, 0.6649, 0.0697], ["Te", 0.8326, 0.3317, 0.0033], ["Te", 0.8331, 0.3308, 0.136], ["Mo", 0.3335, 0.9993, 0.0697], ["Te", 0.999, 0.6649, 0.0037], ["Te", 0.0008, 0.6657, 0.1365], ["Mo", 0.1669, 0.1656, 0.069], ["Te", 0.8334, 0.831, 0.0033], ["Te", 0.8338, 0.833, 0.1364], ["Mo", 0.3337, 0.4998, 0.0692], ["Te", 0.0002, 0.1651, 0.0026], ["Te", 0.9991, 0.1646, 0.1351], ["Mo", 0.5004, 0.8317, 0.0696], ["Te", 0.1666, 0.4987, 0.0026], ["Te", 0.1659, 0.4977, 0.1359], ["Mo", 0.5014, 0.3318, 0.0698], ["Te", 0.1666, 0.9981, 0.0032], ["Te", 0.1669, 0.0002, 0.1361], ["Mo", 0.667, 0.6661, 0.0706], ["Te", 0.3347, 0.3326, 0.0028], ["Te", 0.3354, 0.3333, 0.1343], ["Mo", 0.8332, 0.9981, 0.0691], ["Te", 0.5011, 0.6654, 0.003], ["Te", 0.4994, 0.6652, 0.1365], ["Mo", 0.6666, 0.1649, 0.0696], ["Te", 0.3337, 0.8322, 0.0031], ["Te", 0.3335, 0.8321, 0.1358], ["Mo", 0.8344, 0.4984, 0.0706], ["Te", 0.5, 0.1652, 0.003], ["Te", 0.5005, 0.1653, 0.1362], ["Mo", 0.0001, 0.8324, 0.0701], ["Te", 0.6685, 0.4994, 0.0051], ["Te", 0.6672, 0.4987, 0.137], ["Mo", 0.9999, 0.3321, 0.069], ["Te", 0.6664, 0.9981, 0.0028], ["Te", 0.6675, 0.9984, 0.1358], ["O", 0.5397, 0.494, 0.782], ["O", 0.7943, 0.703, 0.7925], ["Zr", 0.6709, 0.4925, 0.8181], ["O", 0.4931, 0.2531, 0.3477], ["Al", 0.9283, 0.3777, 0.4999], ["Al", 0.9056, 0.4058, 0.3927], ["N", 0.0296, 0.1694, 0.4432], ["O", 0.7218, 0.778, 0.5792], ["Zr", 0.5659, 0.2619, 0.4146], ["Zr", 0.3095, 0.5135, 0.6635], ["O", 0.4286, 0.306, 0.445], ["Zr", 0.4883, 0.489, 0.4646], ["Al", 0.3031, 0.7752, 0.6626], ["O", 0.9499, 0.7112, 0.6656], ["O", 0.2006, 0.8858, 0.5307], ["O", 0.4411, 0.5988, 0.7239], ["O", 0.7862, 0.2507, 0.7717], ["Zr", 0.5408, 0.4973, 0.6002], ["O", 0.9783, 0.6587, 0.442], ["O", 0.2436, 0.6532, 0.617], ["O", 0.0437, 0.928, 0.6068], ["O", 0.3444, 0.3562, 0.3175], ["Al", 0.6005, 0.9457, 0.6945], ["Al", 0.086, 0.2742, 0.6823], ["O", 0.7166, 0.3145, 0.6703], ["O", 0.9716, 0.4949, 0.668], ["O", 0.2523, 0.0432, 0.7975], ["Al", 0.7551, 0.7021, 0.3239], ["N", 0.1285, 0.3909, 0.6318], ["O", 0.4978, 0.4346, 0.6744], ["O", 0.5366, 0.5343, 0.3935], ["O", 0.2838, 0.6623, 0.4996], ["N", 0.5301, 0.0867, 0.4247], ["Zr", 0.0845, 0.9478, 0.5338], ["O", 0.0139, 0.1289, 0.6515], ["O", 0.0515, 0.123, 0.5427], ["O", 0.1616, 0.2541, 0.2366], ["O", 0.2574, 0.874, 0.4129], ["O", 0.4779, 0.8174, 0.4126], ["O", 0.1011, 0.9816, 0.4534], ["N", 0.3263, 0.3304, 0.603], ["Al", 0.93, 0.6894, 0.7928], ["O", 0.627, 0.2733, 0.4892], ["Al", 0.5286, 0.6988, 0.3932], ["Al", 0.0442, 0.2558, 0.3859], ["N", 0.1377, 0.6522, 0.8868], ["O", 0.4007, 0.592, 0.4465], ["Al", 0.0982, 0.0074, 0.7651], ["N", 0.9469, 0.0115, 0.766], ["O", 0.8164, 0.2141, 0.4937], ["O", 0.6294, 0.7479, 0.4525], ["O", 0.8547, 0.349, 0.5908], ["Al", 0.5525, 0.5489, 0.7222], ["O", 0.8753, 0.899, 0.6685], ["O", 0.8826, 0.8351, 0.2902], ["O", 0.6783, 0.9703, 0.5008], ["Al", 0.9905, 0.5257, 0.86], ["O", 0.7908, 0.1004, 0.6869], ["O", 0.6978, 0.672, 0.6994], ["Zr", 0.8595, 0.7467, 0.61], ["O", 0.7063, 0.5723, 0.4657], ["Al", 0.9685, 0.6428, 0.512], ["O", 0.8871, 0.5789, 0.8396], ["O", 0.9157, 0.9509, 0.378], ["O", 0.2212, 0.8306, 0.7002], ["Zr", 0.1621, 0.304, 0.5647], ["Zr", 0.0822, 0.7016, 0.3788], ["Zr", 0.4407, 0.1406, 0.8392], ["O", 0.0064, 0.2934, 0.7327], ["N", 0.4433, 0.202, 0.7206], ["O", 0.4797, 0.792, 0.5618], ["O", 0.2447, 0.3359, 0.7017], ["Zr", 0.7078, 0.3729, 0.5528], ["O", 0.4762, 0.6181, 0.6238], ["N", 0.0737, 0.4018, 0.5331], ["N", 0.5399, 0.0603, 0.8729], ["Zr", 0.7415, 0.1878, 0.6259], ["O", 0.3581, 0.8988, 0.6154], ["Zr", 0.2811, 0.784, 0.5513], ["O", 0.5263, 0.3602, 0.5519], ["O", 0.8299, 0.0936, 0.5888], ["O", 0.0076, 0.4344, 0.4426], ["Zr", 0.7373, 0.231, 0.8445], ["Al", 0.1885, 0.3141, 0.2958], ["O", 0.269, 0.1354, 0.5216], ["Al", 0.4859, 0.5083, 0.3306], ["Al", 0.2342, 0.6602, 0.8363], ["O", 0.3856, 0.1451, 0.6179], ["O", 0.7648, 0.4066, 0.4049], ["Zr", 0.3318, 0.0184, 0.7353], ["O", 0.6743, 0.7774, 0.3555], ["O", 0.6586, 0.8971, 0.6436], ["O", 0.0968, 0.8748, 0.3545], ["O", 0.9796, 0.615, 0.7462], ["O", 0.6219, 0.5782, 0.2967], ["Zr", 0.868, 0.0867, 0.5146], ["Al", 0.5789, 0.7729, 0.6019], ["N", 0.1784, 0.0565, 0.703], ["O", 0.7194, 0.4515, 0.7418], ["Al", 0.0028, 0.413, 0.3072], ["Al", 0.3823, 0.6927, 0.7457], ["Al", 0.062, 0.758, 0.712], ["Al", 0.8336, 0.0138, 0.644], ["Al", 0.3413, 0.2113, 0.3348], ["Zr", 0.6081, 0.0955, 0.4966], ["N", 0.2281, 0.5932, 0.7133], ["N", 0.8589, 0.4765, 0.5128], ["O", 0.9789, 0.5226, 0.3439], ["O", 0.2286, 0.0985, 0.2905], ["Al", 0.8067, 0.569, 0.4193], ["Al", 0.193, 0.9702, 0.4043], ["Al", 0.0468, 0.0062, 0.6614], ["O", 0.1893, 0.4083, 0.3967], ["O", 0.0963, 0.5289, 0.8092], ["N", 0.6035, 0.1462, 0.5744], ["Zr", 0.202, 0.4841, 0.4698], ["O", 0.7508, 0.0724, 0.831], ["N", 0.7343, 0.5387, 0.6096], ["N", 0.671, 0.9165, 0.7535], ["O", 0.8862, 0.3686, 0.8753], ["Zr", 0.0204, 0.9758, 0.3212], ["O", 0.4398, 0.8169, 0.6991], ["Al", 0.4162, 0.9181, 0.4259], ["Zr", 0.2321, 0.2094, 0.4607], ["O", 0.2503, 0.1278, 0.388], ["Zr", 0.8463, 0.1089, 0.7634], ["O", 0.5549, 0.5948, 0.5305], ["O", 0.1631, 0.4465, 0.3037], ["Zr", 0.5496, 0.9387, 0.8119], ["O", 0.416, 0.6082, 0.3424], ["O", 0.8387, 0.6585, 0.3662], ["N", 0.9181, 0.754, 0.5359], ["O", 0.3976, 0.2272, 0.89], ["Zr", 0.8111, 0.5093, 0.6773], ["Al", 0.9696, 0.0019, 0.4361], ["O", 0.0871, 0.6493, 0.5529], ["N", 0.4929, 0.0428, 0.7748], ["O", 0.4287, 0.9091, 0.494], ["N", 0.3866, 0.7525, 0.8087], ["Zr", 0.7408, 0.7312, 0.5036], ["Al", 0.4698, 0.0613, 0.6179], ["O", 0.5635, 0.066, 0.6717], ["Zr", 0.338, 0.2465, 0.6751], ["N", 0.6107, 0.292, 0.8199], ["N", 0.2762, 0.374, 0.4972], ["O", 0.9332, 0.3747, 0.2507], ["Zr", 0.49, 0.7718, 0.488], ["O", 0.6085, 0.4965, 0.8852], ["O", 0.0754, 0.1875, 0.332], ["O", 0.9355, 0.2995, 0.3583], ["Zr", 0.0533, 0.4919, 0.5979], ["Zr", 0.7851, 0.8291, 0.743], ["O", 0.8743, 0.926, 0.488], ["Zr", 0.6234, 0.2489, 0.7386], ["Al", 0.2562, 0.5435, 0.3554], ["O", 0.2097, 0.6495, 0.3754], ["Al", 0.3756, 0.2322, 0.567], ["Zr", 0.0525, 0.4832, 0.7353], ["O", 0.0405, 0.837, 0.7644], ["H", 0.2294, 0.1347, 0.2585], ["H", 0.7397, 0.8546, 0.3703], ["H", 0.2162, 0.3037, 0.2101], ["H", 0.9627, 0.3346, 0.2282], ["H", 0.1567, 0.7061, 0.9172], ["H", 0.6485, 0.5144, 0.9172], ["H", 0.5403, 0.0417, 0.9098], ["H", 0.4452, 0.3169, 0.8966]]}, "structure_after_r2scan": {"lattice_angstrom": [[12.271, 0.0, 0.0], [-6.135, 10.627, 0.0], [0.0, 0.0, 27.029]], "sites_fractional": [["Mo", 0.1186, 0.565, 0.0688], ["Te", 0.7853, 0.2284, 0.0027], ["Te", 0.7868, 0.2287, 0.1355], ["Mo", 0.2875, 0.8971, 0.0701], ["Te", 0.9523, 0.5632, 0.0021], ["Te", 0.9533, 0.5634, 0.1367], ["Mo", 0.1185, 0.0623, 0.0696], ["Te", 0.7861, 0.7288, 0.0035], ["Te", 0.7863, 0.7293, 0.1363], ["Mo", 0.288, 0.3975, 0.0694], ["Te", 0.9535, 0.0621, 0.0022], ["Te", 0.9531, 0.0631, 0.1364], ["Mo", 0.4542, 0.7281, 0.0701], ["Te", 0.1204, 0.3973, 0.0026], ["Te", 0.1185, 0.398, 0.1338], ["Mo", 0.4542, 0.2285, 0.0695], ["Te", 0.12, 0.8958, 0.0034], ["Te", 0.119, 0.8958, 0.1363], ["Mo", 0.6187, 0.562, 0.0699], ["Te", 0.2862, 0.2292, 0.0035], ["Te", 0.2881, 0.2289, 0.1353], ["Mo", 0.7877, 0.8971, 0.0695], ["Te", 0.4537, 0.5626, 0.0027], ["Te", 0.4532, 0.5617, 0.1371], ["Mo", 0.6186, 0.0618, 0.0696], ["Te", 0.2894, 0.7311, 0.0038], ["Te", 0.2865, 0.7291, 0.1361], ["Mo", 0.7886, 0.3971, 0.0695], ["Te", 0.452, 0.062, 0.0032], ["Te", 0.4538, 0.0629, 0.1368], ["Mo", 0.9527, 0.7281, 0.0696], ["Te", 0.6204, 0.3952, 0.0036], ["Te", 0.621, 0.3959, 0.1363], ["Mo", 0.9526, 0.2276, 0.0686], ["Te", 0.6197, 0.8954, 0.0032], ["Te", 0.6207, 0.8961, 0.1363], ["O", 0.5528, 0.5159, 0.7845], ["O", 0.8069, 0.7281, 0.7934], ["Zr", 0.6843, 0.5141, 0.8206], ["O", 0.5, 0.2749, 0.3478], ["Al", 0.9385, 0.3999, 0.5017], ["Al", 0.916, 0.4292, 0.394], ["N", 0.0322, 0.1874, 0.444], ["O", 0.7323, 0.7997, 0.5792], ["Zr", 0.5749, 0.285, 0.4142], ["Zr", 0.3319, 0.5247, 0.6676], ["O", 0.4364, 0.3284, 0.4452], ["Zr", 0.4972, 0.5117, 0.4646], ["Al", 0.3181, 0.8005, 0.6616], ["O", 0.9645, 0.7333, 0.6636], ["O", 0.2082, 0.9083, 0.5308], ["O", 0.4625, 0.6284, 0.726], ["O", 0.798, 0.2735, 0.7723], ["Zr", 0.5507, 0.519, 0.5999], ["O", 0.9864, 0.6787, 0.4412], ["O", 0.2492, 0.6837, 0.6154], ["O", 0.0529, 0.9514, 0.6062], ["O", 0.3496, 0.3763, 0.3179], ["Al", 0.6149, 0.9698, 0.6939], ["Al", 0.0966, 0.296, 0.6822], ["O", 0.7338, 0.3398, 0.6711], ["O", 0.9853, 0.5185, 0.6679], ["O", 0.266, 0.0659, 0.7975], ["Al", 0.7605, 0.7232, 0.323], ["N", 0.1466, 0.4172, 0.6327], ["O", 0.4974, 0.4614, 0.6762], ["O", 0.5442, 0.5545, 0.393], ["O", 0.2955, 0.686, 0.4997], ["N", 0.5411, 0.11, 0.4238], ["Zr", 0.0915, 0.9692, 0.5335], ["O", 0.0259, 0.1515, 0.651], ["O", 0.0642, 0.1464, 0.5416], ["O", 0.1642, 0.2692, 0.2374], ["O", 0.2676, 0.8967, 0.4123], ["O", 0.4877, 0.8398, 0.4123], ["O", 0.1096, 0.0029, 0.4532], ["N", 0.3391, 0.3527, 0.6037], ["Al", 0.9407, 0.7116, 0.7918], ["O", 0.633, 0.2935, 0.4888], ["Al", 0.5356, 0.7188, 0.3931], ["Al", 0.0494, 0.2744, 0.3867], ["N", 0.145, 0.6807, 0.8844], ["O", 0.4085, 0.6131, 0.4458], ["Al", 0.1119, 0.03, 0.7649], ["N", 0.9604, 0.0348, 0.765], ["O", 0.8258, 0.2374, 0.4932], ["O", 0.6359, 0.7659, 0.4526], ["O", 0.8698, 0.3734, 0.59], ["Al", 0.5701, 0.5729, 0.7248], ["O", 0.8861, 0.9209, 0.6683], ["O", 0.8879, 0.8551, 0.2889], ["O", 0.6891, 0.9938, 0.4991], ["Al", 0.9999, 0.5479, 0.8592], ["O", 0.8033, 0.123, 0.6864], ["O", 0.7162, 0.6913, 0.7004], ["Zr", 0.87, 0.7695, 0.6104], ["O", 0.7153, 0.5941, 0.4655], ["Al", 0.9755, 0.6621, 0.5113], ["O", 0.8946, 0.5977, 0.8375], ["O", 0.9241, 0.968, 0.3778], ["O", 0.2346, 0.8521, 0.7005], ["Zr", 0.1727, 0.3264, 0.5658], ["Zr", 0.0955, 0.7232, 0.3797], ["Zr", 0.4533, 0.1642, 0.84], ["O", 0.0176, 0.3167, 0.7322], ["N", 0.4571, 0.2211, 0.7184], ["O", 0.4924, 0.8151, 0.5612], ["O", 0.2522, 0.3489, 0.7036], ["Zr", 0.7158, 0.393, 0.5523], ["O", 0.4867, 0.6403, 0.6235], ["N", 0.0842, 0.4223, 0.5339], ["N", 0.5535, 0.0836, 0.872], ["Zr", 0.7574, 0.2132, 0.6253], ["O", 0.3728, 0.9247, 0.6148], ["Zr", 0.2883, 0.8067, 0.5509], ["O", 0.5365, 0.3832, 0.5512], ["O", 0.8427, 0.1164, 0.5879], ["O", 0.0176, 0.4572, 0.4441], ["Zr", 0.7504, 0.2532, 0.8455], ["Al", 0.1932, 0.3317, 0.296], ["O", 0.2804, 0.1583, 0.5214], ["Al", 0.4923, 0.528, 0.3303], ["Al", 0.244, 0.6862, 0.8353], ["O", 0.3992, 0.1687, 0.617], ["O", 0.7743, 0.4294, 0.4047], ["Zr", 0.3455, 0.038, 0.7356], ["O", 0.6801, 0.7992, 0.3549], ["O", 0.671, 0.9192, 0.6432], ["O", 0.1045, 0.8948, 0.3547], ["O", 0.9903, 0.6376, 0.7451], ["O", 0.627, 0.5998, 0.2958], ["Zr", 0.8793, 0.1102, 0.5128], ["Al", 0.5895, 0.7951, 0.6017], ["N", 0.1917, 0.0767, 0.7025], ["O", 0.728, 0.4742, 0.7421], ["Al", 0.0084, 0.4328, 0.3076], ["Al", 0.3958, 0.7175, 0.7453], ["Al", 0.0746, 0.7805, 0.7108], ["Al", 0.845, 0.0361, 0.6432], ["Al", 0.3478, 0.2325, 0.335], ["Zr", 0.6181, 0.1182, 0.4959], ["N", 0.2449, 0.612, 0.7125], ["N", 0.865, 0.4963, 0.512], ["O", 0.9904, 0.546, 0.3448], ["O", 0.2356, 0.1193, 0.2912], ["Al", 0.8139, 0.5909, 0.4182], ["Al", 0.2012, 0.9918, 0.4039], ["Al", 0.0578, 0.0283, 0.6614], ["O", 0.1965, 0.4249, 0.398], ["O", 0.1071, 0.5518, 0.8086], ["N", 0.6181, 0.1729, 0.5742], ["Zr", 0.2107, 0.5077, 0.4699], ["O", 0.7662, 0.0963, 0.8309], ["N", 0.7417, 0.5592, 0.6108], ["N", 0.686, 0.9408, 0.7529], ["O", 0.8978, 0.3918, 0.8764], ["Zr", 0.0261, 0.9937, 0.3201], ["O", 0.4534, 0.8422, 0.6989], ["Al", 0.4268, 0.9413, 0.4251], ["Zr", 0.2404, 0.2314, 0.4616], ["O", 0.2583, 0.1497, 0.3884], ["Zr", 0.8594, 0.1325, 0.7634], ["O", 0.5651, 0.6148, 0.531], ["O", 0.1683, 0.4647, 0.3049], ["Zr", 0.5618, 0.9618, 0.8116], ["O", 0.4222, 0.6274, 0.3426], ["O", 0.8413, 0.6795, 0.3658], ["N", 0.9265, 0.7741, 0.5357], ["O", 0.4157, 0.2535, 0.8906], ["Zr", 0.8231, 0.5335, 0.6785], ["Al", 0.9773, 0.021, 0.4357], ["O", 0.0956, 0.6677, 0.5501], ["N", 0.5081, 0.0679, 0.7743], ["O", 0.4392, 0.9334, 0.4932], ["N", 0.397, 0.779, 0.8078], ["Zr", 0.75, 0.7524, 0.5038], ["Al", 0.4842, 0.0861, 0.6175], ["O", 0.5789, 0.0901, 0.6706], ["Zr", 0.3477, 0.2623, 0.6752], ["N", 0.6232, 0.3141, 0.8199], ["N", 0.286, 0.3968, 0.4979], ["O", 0.9347, 0.3988, 0.252], ["Zr", 0.499, 0.795, 0.4877], ["O", 0.6369, 0.5296, 0.8894], ["O", 0.0822, 0.2069, 0.3334], ["O", 0.943, 0.3213, 0.3594], ["Zr", 0.0693, 0.518, 0.5993], ["Zr", 0.7994, 0.853, 0.7435], ["O", 0.8835, 0.9464, 0.4881], ["Zr", 0.6382, 0.2728, 0.7388], ["Al", 0.2628, 0.5598, 0.3567], ["O", 0.2191, 0.6655, 0.3801], ["Al", 0.3871, 0.2546, 0.5665], ["Zr", 0.0679, 0.507, 0.7343], ["O", 0.0508, 0.8592, 0.7629], ["H", 0.2408, 0.151, 0.2579], ["H", 0.746, 0.8759, 0.37], ["H", 0.1785, 0.3221, 0.2091], ["H", 0.9277, 0.3318, 0.2316], ["H", 0.161, 0.7359, 0.9141], ["H", 0.6879, 0.5672, 0.9183], ["H", 0.5518, 0.062, 0.9085], ["H", 0.4594, 0.3404, 0.9012]]}, "definitions": "The barrier for holes is the channel's valence edge less the insulator's, and that for electrons is the insulator's conduction edge less the channel's. By our own rule, the glass's valence edge passes over one filled level for every 20 anions, which in oxides usually puts it 0.2 to 0.7 eV under the highest, and with nitrogen can put it further. Its conduction edge passes over up to as many empty levels that are spread over fewer than ten atoms.", "run_times": ["r²SCAN and HSE06 on the channel in our DFT code, 2 runs (3 to 12 atoms): 17 to 235 s each on 16 vCPUs (AMD EPYC, Intel Xeon).", "melt, quench and vibrations of the glass with PET-MAD, 6 runs (114 atoms): 2,313 to 2,635 s each on 4 vCPUs (AMD EPYC).", "r²SCAN relaxation of the glass in our DFT code, 6 runs (114 atoms): 119 to 658 s each on 16 vCPUs (AMD EPYC).", "levels of the glass in our DFT code, once with HSE06 and twice with dielectric-dependent PBE0, 6 runs (114 atoms): 182 to 425 s each on 16 vCPUs (AMD EPYC, Intel Xeon).", "melt and quench of the film with PET-MAD, 16 runs (167 atoms): 1,622 to 3,018 s each on 4 vCPUs (AMD EPYC, Intel Xeon).", "relaxation of the sheet on the film with PET-MAD and D3, 16 runs (203 atoms): 505 to 821 s each on 4 vCPUs (AMD EPYC).", "r²SCAN+rVV10 relaxation of the stack in our DFT code, 16 runs (203 atoms): 122 to 221 s each on 16 vCPUs (AMD EPYC, Intel Xeon)."]}